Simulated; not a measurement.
{"formula": "HfAu", "space_group": "P4/nmm", "property": "relaxed structure and ground state", "method": {"name": "SCAN", "program": "VASP 6.6.1", "in_general": "The crystal is relaxed with density functional theory in VASP, a plane-wave PAW code, using SCAN, a meta-GGA functional, with spin. DFT starts from a learned potential's guess (PET-MAD or PET-OMat) where that lies near the starting structure, and from the starting structure too where the guess goes far. A few collinear magnetic orders are tried wherever a moment survives, and the relaxation keeps the starting symmetry unless such an order lowers it. All this is at 0 K, for perfectly ordered crystals, without zero-point energy, spin–orbit coupling, a Hubbard U or long-range dispersion forces. VASP gives the energies, forces and stresses, and our own optimiser moves the atoms and the cell, with the stress corrected for the finite cutoff."}, "structure": {"origin_choice": 2, "cell": {"a": 3.469, "c": 6.229}, "sites": [["Hf", "2c", 0.25, 0.25, 0.1491], ["Au", "2c", 0.25, 0.25, 0.6299]], "relaxed_in": "SCAN", "starting_structure": "a calculated one from the Materials Project", "before_relaxation": {"space_group": "P4/nmm", "origin_choice": 2, "cell": {"a": 3.484, "c": 6.321}, "sites": [["Hf", "2c", 0.25, 0.25, 0.1484], ["Au", "2c", 0.25, 0.25, 0.6286]]}}, "values": {"volume_Å3_per_atom": 18.74, "density_g_per_cm3": 16.63, "formation_energy_eV_per_atom": -0.705, "band_gap_eV": 0.0, "magnetic_order": "none"}, "notes_on_the_results": {"notes": ["Relaxed HfAu: space group P4/nmm, 4 atoms in the primitive cell, 18.74 Å³ per atom, 16.63 g/cm³", "Neighbours: Hf has 6 Au (4 at 2.81, 1 at 2.99 and 1 at 3.23 Å) and 8 Hf (4 at 3.08 and 4 at 3.47 Å). Au has 6 Hf (4 at 2.81, 1 at 2.99 and 1 at 3.23 Å) and 4 Au at 2.94 Å.", "Formation energy: −0.705 eV per atom, from hcp Hf (space group P6_3/mmc) and fcc Au (space group Fm-3m).", "Magnetism: no moments. No lower state came from starting with parallel spins.", "Band gap (SCAN): none, so it is a metal. The density of states at the Fermi level, averaged over about 0.1 eV, is 0.46 per eV per atom."]}, "run_times": {"this_calculation": ["VASP, SCAN single point, 3 runs (4 atoms, light settings): from 49 s (294 k-points) to 2.7 min (294 k-points, spin-polarised) on 4 vCPUs (AMD EPYC), summing to 4.9 min.", "The learned potential PET-OMat, finite-difference Hessian to precondition DFT's relaxation, 2 runs (4 atoms): 8 s each on 4 vCPUs (Intel Xeon).", "VASP, SCAN relaxation (4 atoms, 294 k-points, 4 steps): 4.1 min on 4 vCPUs (AMD EPYC).", "VASP, SCAN relaxation (4 atoms, 1,440 k-points, 4 steps): 6.1 min on 16 vCPUs (AMD EPYC).", "VASP, SCAN single point with band energies (4 atoms, 576 k-points, bands at 160 k-points): 4.8 min on 4 vCPUs (AMD EPYC).", "Together these used 2.6 vCPU-hours."]}}